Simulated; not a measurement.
{"formula": "Ba2TeS", "space_group": "P6_3/mmc", "property": "electric field gradients and quadrupole couplings", "method": {"name": "r²SCAN+rVV10", "program": "dft", "known_error": "In our tests on 74 crystals, 83 quadrupole couplings of various elements lay typically 10% from the measured ones, and within 25% four times in five, though small ones can be far off."}, "notes": ["The gradients are for atoms at rest. Vzz is the tensor's principal value of largest size. A coupling is the size of eQVzz/h, for the isotope's tabulated quadrupole moment Q (Stone, IAEA, INDC(NDS)-0833, 2021).", "Spin–orbit coupling is left out, which can move the gradients at and beside Te. In our tests it moved some heavy elements' by next to nothing, and Bi's in Bi₂Se₃ by over half.", "The remaining notes are on the crystal's structure and ground state.", "The gap in r²SCAN+rVV10 is typically 20 to 30% too narrow, by our tests.", "With spin–orbit coupling a gap in r²SCAN+rVV10 is usually too narrow, so it needn't be nearer the real one than the gap without."], "caution": "The crystal's structure or ground state is in some doubt; see the notes after the results.", "structure": {"cell": {"a": 4.691, "c": 15.849}, "sites": [["Ba", "4f", "1/3", "2/3", 0.6123], ["Te", "2c", "1/3", "2/3", 0.25], ["S", "2a", 0, 0, 0]], "relaxed_in": "r²SCAN+rVV10", "starting_structure": "a calculated one from the Alexandria database"}, "values": {"sites": {"Ba": {"Vzz_1e21_V_per_m2": -0.24, "asymmetry": 0.0, "isotope": "137Ba", "quadrupole_coupling_size_MHz": 1.36, "highest_NQR_line_MHz": 0.681}, "Te": {"Vzz_1e21_V_per_m2": 5.61, "asymmetry": 0.0}, "S": {"Vzz_1e21_V_per_m2": -0.66, "asymmetry": 0.0, "Vzz_axis": "along c", "isotope": "33S", "quadrupole_coupling_size_MHz": 1.1, "highest_NQR_line_MHz": 0.552}}}, "ground_state": {"method": "r²SCAN+rVV10", "program": "dft", "energy_above_hull_meV_per_atom": 61, "magnetic_order": "none"}, "notes_on_the_results": {"notes": ["By Löwdin's projections, S's p orbital along the axis of Vzz holds 1.63 electrons, and the two across it 1.62 each on average. These counts move charge from anions to cations, so they compare only between sites with like neighbours, and to about 0.03 electron. In our tests an imbalance of under 0.2 electron followed the gradient poorly.", "The remaining notes are on the crystal's structure and ground state.", "Another structure of this formula, one from Alexandria in space group R-3m, lies 30 meV per atom below the crystal."]}, "run_times": {"this_property": ["r²SCAN+rVV10 single point with electric field gradients (8 atoms, 192 k-points): 27 s on 4 vCPUs (Intel Xeon).", "r²SCAN+rVV10 single point (8 atoms, 192 k-points): 14 s on 4 vCPUs (Intel Xeon).", "Together these used 2.7 vCPU-minutes."]}}